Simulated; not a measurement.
{"formula": "AgN2HO6", "space_group": "C2/c", "property": "effective masses", "method": {"name": "r²SCAN+rVV10 without spin–orbit coupling or phonons, as the bare bands' conductivity masses, averaged over each edge's carriers at 300 K", "program": "The DFT code and BoltzTraP2 26.3.1"}, "notes": ["A carrier's mass is the harmonic mean over directions.", "The distance to the next band is the least at one k-point, among the states within 0.1 eV of the edge.", "Coordinates of k are in the reciprocal axes of the conventional cell.", "The remaining notes are on the crystal's structure and ground state.", "r²SCAN+rVV10 puts Cu's and Ag's filled d levels too high, so such a compound's gap is typically 0.8 to 1.5 eV too narrow, and can close."], "caution": "Some of these results are doubtful; see the notes after them.", "structure": {"cell": {"a": 11.982, "b": 7.323, "c": 7.362, "beta": 136.56}, "sites": [["Ag", "4e", 0, 0.1688, 0.25], ["N", "8f", 0.2187, 0.44, 0.0597], ["H", "4e", 0, 0.6787, 0.25], ["O", "8f", 0.1197, 0.3102, 0.9869], ["O", "8f", 0.142, 0.0652, 0.7145], ["O", "8f", 0.1733, 0.4384, 0.4015]], "relaxed_in": "r²SCAN+rVV10", "starting_structure": "a calculated one from the Alexandria database"}, "values": {"electron_mass_mₑ": 6.4, "electron_masses_by_direction_mₑ": {"at 13° from the normal to the bc plane": 3.6, "along b": 7.1, "at 13° from c": 19}, "electron_density_of_states_mass_mₑ": 12, "effective_density_of_conduction_states_at_300_K_per_cm3": 1e+21, "conduction_bottom_at": "near k = (0, 0.57, 0)", "distance_to_the_next_conduction_band_eV": 0.0, "hole_mass_mₑ": 3.2, "hole_masses_by_direction_mₑ": {"at 21° from the normal to the ab plane": 1.5, "at 5° from [10−1]": 6.7, "along b": 9.3}, "hole_density_of_states_mass_mₑ": 6.3, "effective_density_of_valence_states_at_300_K_per_cm3": 3.9e+20, "valence_top_at": "near k = (0.14, 0.03, −0.28)", "distance_to_the_next_valence_band_eV": 0.17}, "ground_state": {"method": "r²SCAN+rVV10", "program": "dft", "energy_above_hull_meV_per_atom": 33, "magnetic_order": "none"}, "notes_on_the_results": {"notes": ["The remaining notes are on the crystal's structure and ground state.", "The crystal's relaxation moved far from the starting structure.", "The crystal's strongest bonds, judged by their lengths, formed chains before its relaxation, and now form a three-dimensional network."], "on_the_method": {"known_error": "We have no test on bands as narrow as its electrons' and holes', whose masses depend strongly on the functional, and whose real carriers often hop as small polarons."}}, "run_times": {"this_property": ["r²SCAN+rVV10 single point with band energies, 5 runs (20 atoms, 45 k-points): from 10 s (bands at 320 k-points) to 26 s (bands at 264 k-points) on 16 vCPUs, summing to 88 s.", "r²SCAN+rVV10 single point with band energies (20 atoms, 45 k-points, bands at 2 k-points): 9 s on 4 vCPUs (Intel Xeon).", "BoltzTraP2, band interpolation and Boltzmann transport (20 atoms, 8 bands, 593 irreducible k-points): 8 s on 4 vCPUs (AMD EPYC).", "Together these used 25 vCPU-minutes."]}}